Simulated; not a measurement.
{"formula": "BeGeP2", "space_group": "I-42d", "property": "point defect", "of": {"defect": "P vacancy"}, "method": {"name": "DD-RSH-CAM supercell at one k-point, with the atoms held where r²SCAN left them after a search in PBEsol, and corrected for its size", "program": "VASP 6.6.1, with our DFT code for the band gap and the permittivities, and pydefect 0.10.1 for the correction", "known_error": "Seven anion vacancies' levels were 0.2 eV from measured ones on average."}, "notes": ["Charges from +3 to −1 were calculated, in a supercell of 48 atoms whose images lie 9.7 Å apart. There, at one mean-value k-point, away from Γ, VASP relaxed twelve defect structures with PBEsol, and then, with r²SCAN, the best at each charge that the defect held. A relaxation stops, often at its first step in the second functional, once it is predicted to gain under 4 meV more in the first or 8 meV in the second, and that gain is counted. One that runs out of steps may have up to 50 meV left. The size correction (after Kumagai and Oba) uses a static permittivity of 10.6 to 10.9 by axis.", "The remaining notes are on the crystal's structure and ground state.", "The gap in r²SCAN is typically 20 to 30% too narrow, by our tests."], "structure": {"cell": {"a": 5.185, "c": 10.399}, "sites": [["Be", "4a", 0, 0, 0], ["Ge", "4b", 0, 0, 0.5], ["P", "8d", 0.2245, 0.25, 0.125]], "relaxed_in": "r²SCAN", "starting_structure": "a calculated one from the Materials Project"}, "values": {"host_band_gap_eV": 1.69, "stable_charges": [1, 0, -1], "transition_levels": [{"charges": "+1/0", "above_valence_band_eV": 0.64, "below_conduction_band_eV": 1.05}, {"charges": "0/-1", "above_valence_band_eV": 1.17, "below_conduction_band_eV": 0.51}]}, "ground_state": {"method": "r²SCAN", "program": "our DFT code", "energy_above_hull_meV_per_atom": 0, "magnetic_order": "none"}, "notes_on_the_results": {"notes": ["VASP then ran DD-RSH-CAM on three of the defect's structures and on the perfect cell, with the atoms held. Those are the states that were stable in r²SCAN or might become so, and the hybrid hasn't tested any other charge. The valence-band top is the perfect cell's highest level, moved by r²SCAN's step from its k-point to the true top, and the gap of 1.7 eV is DD-RSH-CAM's by our DFT code. DD-RSH-CAM's share of exact exchange falls from 100% at short range to 10% at long range, which is the inverse of the crystal's electronic permittivity, and is half way between at 0.4 Å.", "As the Fermi level rises through the gap, the defect's charge goes from +1 to 0, then −1. (+1/0) lies 0.64 eV above the valence-band top and 1.05 eV below the conduction-band bottom. (0/−1) lies 1.17 eV above the valence-band top and 0.51 eV below the conduction-band bottom.", "Counting from the valence-band top, the study from r²SCAN's energies, in HSE06's gap of 1.6 eV, has (+1/0) at 0.54 eV; (0/−1) at 1.11 eV. That puts (+1/0) 1.07 eV and (0/−1) 0.51 eV below HSE06's conduction-band bottom.", "At a charge of +1, its 2 nearest Be (at first 2.17 Å away) move about 0.4 Å outwards, and its 2 nearest Ge (at first 2.33 Å away) move about 0.2 Å inwards. At a charge of 0, with one unpaired electron and 54% of the atoms' spin on two Ge, its 2 nearest Be (at first 2.17 Å away) move about 0.35 Å outwards, and its 2 nearest Ge (at first 2.33 Å away) move about 0.25 Å inwards. At a charge of −1, its 2 nearest Be (at first 2.17 Å away) move about 0.25 Å outwards, and its 2 nearest Ge (at first 2.33 Å away) move about 0.3 Å inwards."]}, "run_times": {"this_property": ["Our DFT code, r²SCAN DFPT permittivity and Born charges with their ground state (8 atoms, 147 k-points, further k-points of its own for the field's response): 22 s on 4 vCPUs (Intel Xeon 6975P-C).", "Our DFT code, RPA@r²SCAN dielectric matrix at one q-point with its ground state (8 atoms, 9 k-points, 1,255 empty bands, 150 eV screening cutoff): 27 s on 16 vCPUs (AMD EPYC).", "Our DFT code, DD-RSH-CAM single point (8 atoms, 147 k-points): 8.5 min on 16 vCPUs (AMD EPYC).", "Our DFT code, DD-RSH-CAM's screened stand-in single point with band energies (8 atoms, 147 k-points, bands at 1 k-point): 8.3 min on 16 vCPUs (AMD EPYC).", "Our DFT code, r²SCAN single point (8 atoms, 75 k-points): 6 s on 4 vCPUs (AMD EPYC).", "Our DFT code, HSE06 single point with band energies (8 atoms, 147 k-points, bands at 1 k-point): 7.2 min on 16 vCPUs (AMD EPYC).", "Our DFT code, r²SCAN single point with band energies (8 atoms, 147 k-points, bands at 4 k-points): 7 s on 4 vCPUs (AMD EPYC).", "Our DFT code, r²SCAN DFPT Γ-point phonons, permittivity and Born charges with their ground state (8 atoms, 147 k-points, further k-points of its own for the field's response): 70 s on 4 vCPUs (Intel Xeon Platinum 8488C).", "pydefect, finite-size charge corrections, 13 runs: 2 to 3 s each on 4 vCPUs, summing to 35 s.", "Its runs, timed or not, include those on the perfect crystal, and the semilocal search for the defect's structures."]}}